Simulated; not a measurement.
{"formula": "La6SbTe5", "space_group": "C2/m", "property": "Bader charges", "method": {"name": "r²SCAN+rVV10, with Bader's analysis of the density", "program": "our DFT code", "known_error": "In our tests on over 100 crystals, our DFT code's and VASP's mean charges of an element differed by 0.01 e in the median, and by about 0.3 e at most, in perchlorates, where our DFT code's match a calculation with all the electrons."}, "notes": ["A Bader charge is not an oxidation state: in a salt it's usually smaller, and in an alloy it also counts how the atoms share the space.", "Our own script averages the atoms' charges, and gives any maximum of the density on a bond between two like atoms of a non-metal or metalloid to those atoms.", "Electrons between the atoms, as in an electride, count as an atom's unless the density has a maximum there.", "The values leave out spin–orbit coupling."], "structure": {"cell": {"a": 7.932, "b": 13.741, "c": 7.924, "beta": 109.5}, "sites": [["La", "4i", 0.2464, 0, 0.7524], ["La", "8j", 0.2466, 0.1643, 0.2464], ["Sb", "2a", 0, 0, 0], ["Te", "2d", 0, 0.5, 0.5], ["Te", "4g", 0, 0.3334, 0], ["Te", "4h", 0, 0.1682, 0.5]], "relaxed_in": "r²SCAN+rVV10", "starting_structure": "a calculated one from the Alexandria database"}, "values": {"mean_charges_e": {"La": 1.51, "Sb": -1.78, "Te": -1.46}, "mean_basin_volumes_Å3": {"La": 24.8, "Sb": 43.9, "Te": 42.9}}, "ground_state": {"method": "r²SCAN+rVV10", "program": "our DFT code", "energy_above_hull_meV_per_atom": 0, "magnetic_order": "none"}, "run_times": {"this_property": ["Our DFT code, r²SCAN+rVV10 single point with Bader charges (12 atoms, 240 k-points): 35 s on 16 vCPUs (AMD EPYC)."]}}